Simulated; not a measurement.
{"material": "amorphous SiO₂/largely crystalline HfO₂ with an oxide layer of 50% Ca and 50% La", "family": "dipole layers between amorphous silica and largely crystalline hafnia", "design": {"dopant": "Ca", "codopant": "La", "share": 50}, "added_cations_1e14_per_cm2": {"Ca": 3.63, "La": 3.63}, "method": "Learned potentials made this structure. NEP89 quenched the two films, and PET-MAD relaxed them, and then, with every mass set to 25 u, melted the middle of the stack at 5000 K, held it at 3200 K for 4.5 ps, cooled it to 1400 K in 9 ps and then to 100 K, and relaxed it. r²SCAN at 500 eV (PAW, Γ point, dipole correction) then relaxed it for up to 12 steps, towards 0.12 eV/Å. Atoms tagged 0 stayed where the potentials put them, and those tagged 2 moved as one body. The undoped stacks' and crystalline oxides' values were calculated beforehand in the DFT code, with the same PAW files. A threshold shift is the vacuum step of a blank, which is the same stack with a layer of HfO₂, less this stack's.", "check_against_measurements": "This method missed its check: for six elements, differences between mean shifts were 0.32 V off, where 0.25 was allowed and predicting no change gives 0.44. That supports a large change's direction, and not its size. The other quantities are unchecked. No measured shift was compared for Ca.", "limits": "There is no silicon channel, gate metal or fixed charge, and the layer was put at the interface by hand. The potentials have no explicit long-range electrostatics. PET-MAD's energies favour large dipoles more than r²SCAN's do, so it probably exaggerates differences between layers. The slab's free faces can set its gap. The melt's height is fixed by an assumed volume for each oxide, which the added thickness mostly repeats.", "note": "This is one small glass. Its step scatters from glass to glass by 0.6 to 1.2 V, depending on the layer, so only the mean of many is a prediction. A state's shares are as the DFT code divides it among the atoms, and another division would give other shares.", "zero_of_the_shifts": "The blank only adds HfO₂ to HfO₂, which should shift nothing, yet its vacuum step lies 0.26 ± 0.05 V from that of the stack with no layer, for an unknown cause. So the zero of these shifts is unsure by about that much, and those from the blank were mostly more negative than the measured ones.", "threshold_shift_of_all_cells_V": {"mean": -0.722, "standard_error": 0.076, "cells": 127, "mean_from_the_stack_with_no_layer": -0.454}, "r2SCAN": {"vacuum_step_hafnia_less_silica_eV": -1.339, "slab_gap_eV": 3.477, "highest_filled_state_shares": {"O": 0.89, "Si": 0.01, "Hf": 0.02, "Ca": 0.08, "La": 0.0}, "lowest_empty_state_shares": {"O": 0.4, "Si": 0.0, "Hf": 0.6, "Ca": 0.0, "La": 0.0}, "threshold_shift_V": -0.211, "largest_force_left_eV_per_angstrom": 0.087, "dopants": {"Ca": {"effective_coordination_number": 4.25, "oxygen_bond_angstrom": 2.331, "share_of_its_oxygens_on_Si": 0.36, "share_of_its_oxygens_on_Hf": 0.5}, "La": {"effective_coordination_number": 5.56, "oxygen_bond_angstrom": 2.447, "share_of_its_oxygens_on_Si": 0.43, "share_of_its_oxygens_on_Hf": 0.48}}, "Si_O_Si_bridges": 43, "oxygens_on_one_Si": 10, "O_O_bonds": 0}, "structure_from_the_learned_potentials": {"cell_angstrom": [10.5, 10.5, 29.0], "elements": "O O Si O O O O O O O Si O O O Si Si O O Si Si O O Si Si O O Si O Si Si O Si Si Si Si Si O Si Si O Si O Si O O O O O Si O O O O O O Si O O O O O O O Si O O Si O O O O O Hf O O Hf O O O O O Hf Hf Hf O Hf O O O O Hf O O O Hf O O Hf Hf O O O O O O O Hf O O O Hf Hf Hf O O O O O O O O Hf O O O Hf Hf Hf O Hf O Hf O O Hf O O O O Hf Hf Hf O O O O Ca Ca La Ca O O La O Ca La O O La O O O", "tags": "010111010010110100001001011111000111000000000101000011110111110111111000211212212211112222212211112211211212211121122121221121121222211211221221111111111111111111", "positions_angstrom": [[8.918, 8.432, 8.275], [3.246, 0.272, 12.06], [9.775, 1.052, 7.041], [7.875, 10.1, 10.063], [9.886, 8.418, 10.734], [5.654, 0.575, 11.045], [4.837, 8.443, 7.873], [10.416, 7.207, 13.042], [6.283, 1.078, 8.489], [0.777, 1.049, 6.454], [5.638, 9.485, 14.89], [5.702, 6.305, 5.444], [0.994, 10.476, 10.563], [5.06, 6.773, 9.916], [7.134, 6.383, 6.317], [2.394, 9.882, 11.031], [3.78, 4.45, 5.19], [2.109, 9.531, 5.329], [1.842, 8.138, 6.17], [5.511, 2.351, 7.843], [4.754, 0.002, 15.842], [2.535, 3.349, 7.143], [4.111, 5.93, 5.84], [7.959, 3.869, 10.29], [6.579, 3.515, 7.62], [1.904, 8.501, 11.772], [0.507, 1.306, 9.821], [1.065, 6.332, 10.744], [0.48, 7.592, 11.598], [8.552, 8.623, 9.836], [4.159, 5.885, 7.464], [8.142, 3.76, 7.342], [2.794, 3.078, 8.712], [3.211, 10.31, 16.415], [2.018, 5.043, 11.043], [10.178, 3.334, 12.111], [8.94, 2.442, 6.742], [2.239, 0.499, 6.027], [9.228, 8.556, 6.684], [8.087, 7.658, 5.915], [5.133, 6.892, 8.307], [8.111, 5.044, 6.317], [3.501, 2.99, 5.879], [4.367, 2.756, 8.912], [4.866, 2.257, 6.369], [10.358, 2.213, 10.951], [2.849, 6.98, 5.521], [6.72, 4.879, 10.501], [3.508, 9.333, 8.202], [3.264, 0.193, 7.308], [6.653, 6.576, 7.859], [2.259, 8.384, 7.739], [7.555, 7.463, 10.341], [1.127, 4.138, 12.136], [3.369, 5.314, 11.829], [4.808, 0.709, 12.436], [0.204, 7.961, 6.227], [2.289, 4.314, 9.621], [7.503, 2.309, 10.452], [6.126, 6.699, 12.395], [5.309, 9.907, 13.332], [4.88, 2.103, 13.168], [8.663, 4.085, 8.853], [6.854, 0.869, 10.022], [3.392, 9.576, 9.784], [8.982, 4.279, 11.474], [6.402, 6.441, 10.85], [1.869, 1.855, 9.175], [2.206, 9.51, 15.469], [9.102, 10.183, 6.432], [2.8, 1.732, 5.096], [9.939, 0.973, 8.661], [10.35, 8.004, 23.477], [5.321, 8.229, 19.575], [8.916, 2.576, 19.757], [6.849, 2.756, 23.48], [1.638, 5.012, 20.232], [1.602, 4.05, 23.851], [3.35, 1.281, 22.09], [3.621, 6.009, 18.716], [10.348, 9.256, 21.894], [3.35, 2.755, 23.477], [7.006, 3.428, 19.812], [10.066, 8.389, 19.904], [9.8, 9.982, 15.371], [10.231, 4.252, 19.685], [8.6, 1.611, 23.904], [3.35, 6.532, 22.092], [6.851, 6.531, 22.091], [8.598, 9.3, 23.852], [8.6, 5.419, 22.379], [8.776, 10.399, 20.282], [10.35, 6.534, 22.088], [1.598, 1.609, 23.902], [0.493, 8.811, 16.373], [8.296, 5.135, 20.184], [6.511, 6.603, 17.504], [10.301, 1.04, 19.271], [3.35, 8.005, 23.479], [5.099, 1.609, 23.903], [1.584, 0.067, 20.21], [1.627, 3.585, 15.312], [10.349, 1.282, 22.091], [0.26, 4.579, 17.706], [8.013, 8.019, 19.659], [5.1, 6.859, 23.904], [1.646, 6.366, 18.528], [6.849, 9.255, 21.895], [10.349, 4.006, 21.897], [7.218, 0.197, 17.985], [6.5, 6.658, 19.392], [8.371, 0.506, 16.318], [6.851, 8.004, 23.478], [1.736, 7.977, 19.751], [1.005, 2.622, 19.325], [5.095, 4.05, 23.852], [8.596, 4.051, 23.854], [9.793, 7.32, 15.996], [6.85, 1.282, 22.092], [5.016, 0.08, 20.277], [8.602, 6.859, 23.904], [5.1, 0.169, 22.379], [7.393, 2.009, 15.642], [3.091, 3.711, 17.804], [3.349, 4.005, 21.894], [3.641, 4.178, 19.66], [6.793, 9.746, 19.669], [1.598, 0.17, 22.376], [5.387, 5.168, 20.292], [5.099, 5.42, 22.379], [5.099, 9.299, 23.852], [8.598, 0.17, 22.379], [6.849, 4.004, 21.896], [2.987, 6.022, 14.408], [3.287, 9.386, 19.771], [1.598, 9.3, 23.85], [10.365, 9.475, 18.262], [10.129, 1.501, 17.329], [3.35, 9.254, 21.894], [10.35, 2.755, 23.48], [1.418, 2.825, 17.071], [1.599, 5.42, 22.379], [1.598, 6.859, 23.904], [5.111, 2.762, 19.437], [3.336, 9.523, 17.833], [5.071, 4.144, 15.441], [8.491, 5.596, 17.01], [7.548, 3.585, 14.038], [0.463, 5.495, 14.732], [3.452, 3.798, 13.765], [8.538, 5.378, 14.823], [2.778, 1.322, 16.755], [5.346, 2.478, 16.871], [9.724, 2.987, 13.568], [8.358, 7.62, 14.245], [4.336, 6.162, 16.345], [1.788, 7.063, 16.729], [7.201, 9.584, 15.232], [3.925, 7.356, 12.923], [7.062, 3.957, 17.979], [10.176, 6.538, 19.191], [5.105, 7.969, 14.986]]}, "structure_after_r2SCAN": {"cell_angstrom": [10.5, 10.5, 29.0], "elements": "O O Si O O O O O O O Si O O O Si Si O O Si Si O O Si Si O O Si O Si Si O Si Si Si Si Si O Si Si O Si O Si O O O O O Si O O O O O O Si O O O O O O O Si O O Si O O O O O Hf O O Hf O O O O O Hf Hf Hf O Hf O O O O Hf O O O Hf O O Hf Hf O O O O O O O Hf O O O Hf Hf Hf O O O O O O O O Hf O O O Hf Hf Hf O Hf O Hf O O Hf O O O O Hf Hf Hf O O O O Ca Ca La Ca O O La O Ca La O O La O O O", "tags": "010111010010110100001001011111000111000000000101000011110111110111111000211212212211112222212211112211211212211121122121221121121222211211221221111111111111111111", "positions_angstrom": [[8.918, 8.432, 8.275], [3.27, 0.232, 12.069], [9.775, 1.052, 7.041], [7.886, 10.08, 10.06], [9.891, 8.399, 10.742], [5.66, 0.531, 11.023], [4.837, 8.443, 7.873], [10.473, 7.102, 13.008], [6.283, 1.078, 8.489], [0.777, 1.049, 6.454], [5.745, 9.364, 14.824], [5.702, 6.305, 5.444], [1.014, 10.451, 10.545], [5.068, 6.767, 9.916], [7.134, 6.383, 6.317], [2.407, 9.86, 11.033], [3.78, 4.45, 5.19], [2.109, 9.531, 5.329], [1.842, 8.138, 6.17], [5.511, 2.351, 7.843], [4.878, -0.136, 15.805], [2.535, 3.349, 7.143], [4.111, 5.93, 5.84], [7.95, 3.846, 10.282], [6.579, 3.515, 7.62], [1.911, 8.479, 11.768], [0.519, 1.284, 9.816], [1.09, 6.335, 10.681], [0.5, 7.562, 11.574], [8.559, 8.601, 9.838], [4.159, 5.885, 7.464], [8.142, 3.76, 7.342], [2.794, 3.078, 8.712], [3.335, 10.127, 16.363], [2.028, 5.044, 11.005], [10.191, 3.315, 12.082], [8.94, 2.442, 6.742], [2.239, 0.499, 6.027], [9.228, 8.556, 6.684], [8.087, 7.658, 5.915], [5.133, 6.892, 8.307], [8.111, 5.044, 6.317], [3.501, 2.99, 5.879], [4.367, 2.756, 8.912], [4.866, 2.257, 6.369], [10.359, 2.168, 10.959], [2.849, 6.98, 5.521], [6.71, 4.852, 10.484], [3.508, 9.333, 8.202], [3.264, 0.193, 7.308], [6.653, 6.576, 7.859], [2.259, 8.384, 7.739], [7.572, 7.428, 10.324], [1.123, 4.14, 12.08], [3.384, 5.282, 11.788], [4.845, 0.629, 12.428], [0.204, 7.961, 6.227], [2.278, 4.325, 9.581], [7.511, 2.283, 10.45], [6.148, 6.663, 12.385], [5.352, 9.804, 13.286], [4.966, 2.007, 13.182], [8.663, 4.085, 8.853], [6.863, 0.845, 10.012], [3.4, 9.56, 9.784], [8.979, 4.245, 11.464], [6.41, 6.416, 10.836], [1.879, 1.853, 9.184], [2.36, 9.303, 15.402], [9.102, 10.183, 6.432], [2.8, 1.732, 5.096], [9.939, 0.973, 8.661], [10.514, 7.734, 23.429], [5.457, 8.012, 19.526], [9.059, 2.334, 19.724], [7.013, 2.486, 23.431], [1.792, 4.759, 20.187], [1.766, 3.779, 23.803], [3.514, 1.011, 22.042], [3.769, 5.79, 18.678], [10.512, 8.985, 21.845], [3.514, 2.485, 23.429], [7.158, 3.204, 19.735], [10.24, 8.167, 19.847], [9.932, 9.788, 15.334], [10.377, 4.01, 19.638], [8.764, 1.34, 23.856], [3.514, 6.262, 22.044], [7.015, 6.261, 22.043], [8.762, 9.029, 23.803], [8.764, 5.149, 22.33], [8.937, 10.153, 20.235], [10.515, 6.263, 22.04], [1.763, 1.338, 23.854], [0.628, 8.608, 16.317], [8.44, 4.893, 20.133], [6.633, 6.356, 17.501], [10.435, 0.814, 19.205], [3.514, 7.735, 23.43], [5.263, 1.339, 23.855], [1.736, -0.178, 20.169], [1.748, 3.412, 15.248], [10.513, 1.012, 22.043], [0.379, 4.363, 17.66], [8.166, 7.796, 19.587], [5.264, 6.589, 23.855], [1.785, 6.124, 18.488], [7.013, 8.984, 21.847], [10.513, 3.736, 21.849], [7.398, -0.026, 17.928], [6.642, 6.451, 19.38], [8.499, 0.336, 16.244], [7.015, 7.734, 23.43], [1.897, 7.739, 19.705], [1.136, 2.388, 19.263], [5.26, 3.78, 23.804], [8.76, 3.781, 23.805], [9.928, 7.12, 15.944], [7.014, 1.012, 22.043], [5.185, -0.153, 20.232], [8.766, 6.588, 23.856], [5.264, -0.102, 22.33], [7.501, 1.821, 15.559], [3.194, 3.509, 17.758], [3.513, 3.735, 21.845], [3.784, 3.951, 19.603], [6.962, 9.524, 19.611], [1.762, -0.101, 22.328], [5.553, 4.918, 20.244], [5.263, 5.149, 22.331], [5.263, 9.029, 23.804], [8.762, -0.1, 22.33], [7.013, 3.734, 21.847], [3.073, 5.908, 14.393], [3.448, 9.144, 19.719], [1.762, 9.029, 23.801], [10.53, 9.256, 18.2], [10.242, 1.313, 17.27], [3.514, 8.983, 21.846], [10.514, 2.485, 23.431], [1.527, 2.633, 16.995], [1.763, 5.149, 22.331], [1.762, 6.589, 23.855], [5.262, 2.553, 19.333], [3.476, 9.352, 17.785], [5.218, 4.027, 15.382], [8.62, 5.419, 16.984], [7.55, 3.486, 14.032], [0.512, 5.294, 14.651], [3.566, 3.724, 13.721], [8.569, 5.258, 14.794], [2.853, 1.123, 16.682], [5.464, 2.319, 16.789], [9.789, 3.0, 13.563], [8.442, 7.471, 14.221], [4.456, 6.027, 16.308], [1.924, 6.893, 16.729], [7.313, 9.454, 15.132], [3.942, 7.296, 12.928], [7.269, 3.677, 17.897], [10.322, 6.316, 19.157], [5.219, 7.85, 14.951]]}, "run_times": ["melt and quench of 2 cells with the learned potential PET-MAD, 64 runs (162 atoms): 2,109 to 5,651 s each on 4 vCPUs (AMD EPYC, Intel Xeon).", "r²SCAN relaxation, 128 runs (162 atoms): 99 to 1,797 s each on 16 vCPUs (AMD EPYC, Intel Xeon).", "HSE06 single point, 4 runs (162 atoms): 420 to 709 s each on 16 vCPUs (AMD EPYC)."]}